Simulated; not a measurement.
{"material": "amorphous Si₅₁Al₂₇B₂₂ oxynitride with 5% N", "family": "silicate glasses and oxynitrides", "design": {"base": "Si", "second": "B", "second_percent": 22, "third": "Al", "third_percent": 27, "fourth": null, "fourth_percent": 0, "nitrogen": 5}, "nominal_atomic_percent": {"Al": 9.96, "B": 8.11, "N": 3.16, "O": 59.97, "Si": 18.8}, "method": "One cell of this glass, which learned potentials quenched from the melt and DFT then relaxed. One cell's values scatter about the glass's. Springs kept the hot anions from pairing. So fast a quench leaves more disorder than a real glass has, and the composition may really crystallise or unmix. VASP then calculated the cells in r²SCAN+rVV10 at one k-point, without spin. A cell counts as relaxed if no force is over 0.15 eV/Å. A learned potential proposes how the ions follow a strain or a field, and directions in which it slides are pinned. That can leave one cell's modulus a fifth too high. The moduli are Voigt's averages, an upper bound. Neighbours are counted within 1.32 times the cation's usual distance to its three nearest anions, and their means are over the cations. The mean bond length averages each kind of bond's median. The formation energy is from the elements' crystals and molecules, whose runs had their own cutoff and k-meshes, with no correction. The electrons' responses are plain r²SCAN's. The spectrum is of independent electrons on a finer mesh, with the empty bands raised by HSE06's shift. Tauc's line is fitted where α is 30,000 to 200,000 per cm, and no gap is given where it ends well below the cells' lowest transitions. The index is at 633 nm, from ε∞ in a finite field, with that spectrum's dispersion.", "check_against_measurements": {"summary": "Against measurements on dense films and bulk glasses of oxides and oxynitrides, this method's mean error, and its root-mean-square error in a change, were: density 1% low and 5% (45 cases); Young's modulus 18% low and 21% (29 cases); index 1% high and 3% (34 cases); dielectric constant κ 3% low and 37% (76 cases); Tauc gap 13% low and 23% (31 cases, and 1 with no value). Over amorphous materials of all sorts, they were 1% high and 2% for 50 bond lengths, and 1% high and 13% for 53 coordination numbers. No formation energy or thermal conductivity was compared.", "properties": {"density": {"bar": "met", "least_change_taken_as_resolved": "12%"}, "Young's modulus": {"bar": "missed, with an error in a change of 21% (23% among films), against a bar of 11% and 64% for predicting no change", "least_change_taken_as_resolved": "26%"}, "refractive index": {"bar": "missed, with an error in a change of 4.1% among films, against a bar of 3.5% and 19% for predicting no change", "least_change_taken_as_resolved": "7%"}, "dielectric constant κ": {"bar": "missed, with an error in a change of 37% (45% among films), against a bar of 15% and 90% for predicting no change", "least_change_taken_as_resolved": "57%"}, "Tauc gap": {"bar": "missed, with an error in a change of 23%, against a bar of 9% and 39% for predicting no change", "least_change_taken_as_resolved": "26%"}, "mean bond length": {"bar": "missed, with an error in a change of 2.7% among films, against a bar of 2% and 22% for predicting no change", "least_change_taken_as_resolved": "4%"}, "mean coordination number": {"bar": "missed, with an error in a change of 13% (15% among films), against a bar of 10% and 69% for predicting no change", "least_change_taken_as_resolved": "17%"}}}, "atoms_in_the_cell": {"Al": 9, "B": 8, "N": 3, "O": 59, "Si": 19}, "density_g_per_cm3": 2.208, "youngs_modulus_gpa": 69.154, "mean_coordination": 3.833, "mean_bond_length_angstrom": 1.616, "formation_energy_ev_per_atom": -2.796, "bulk_modulus_gpa": 49.345, "shear_modulus_gpa": 27.303, "failures": [], "structure_from_the_learned_potential": {"cubic_cell_side_angstrom": 11.21, "positions_angstrom": {"Al": [[8.068, 9.105, 3.277], [5.857, 7.904, 5.041], [2.591, 4.985, 1.732], [9.902, 7.995, 8.299], [0.678, 6.239, 8.971], [11.182, 0.552, 8.202], [2.902, 3.827, 8.533], [5.463, 2.262, 4.806], [8.801, 4.956, 8.78]], "B": [[2.622, 2.797, 5.503], [10.294, 0.272, 10.68], [5.215, 1.439, 0.403], [1.05, 3.334, 3.777], [3.324, 2.996, 10.979], [4.533, 6.876, 2.735], [8.006, 7.422, 1.462], [0.686, 6.723, 0.578]], "N": [[10.36, 10.508, 0.575], [7.789, 7.281, 2.822], [5.32, 9.192, 6.239]], "O": [[0.457, 7.855, 7.912], [6.641, 4.243, 1.03], [6.443, 1.627, 0.994], [8.892, 2.829, 5.515], [4.984, 0.325, 10.865], [10.593, 1.224, 2.391], [1.466, 6.327, 1.536], [2.317, 3.201, 6.852], [4.573, 10.115, 8.712], [8.468, 2.835, 2.257], [0.702, 8.714, 5.458], [11.14, 9.94, 3.182], [9.817, 3.902, 9.779], [1.407, 2.581, 4.847], [2.786, 8.917, 7.093], [8.906, 8.279, 0.946], [11.053, 4.382, 6.09], [3.806, 2.727, 5.021], [9.379, 0.057, 7.942], [9.989, 6.277, 8.627], [2.673, 4.072, 0.253], [1.77, 3.971, 2.93], [8.958, 8.775, 7.104], [4.714, 7.162, 4.035], [6.336, 2.864, 6.175], [3.138, 2.595, 9.681], [5.422, 0.518, 4.869], [4.074, 5.036, 8.543], [4.942, 7.878, 1.787], [5.881, 9.06, 10.776], [9.075, 0.906, 10.361], [4.624, 7.54, 8.235], [9.461, 8.24, 4.346], [7.472, 10.912, 6.272], [8.68, 10.578, 2.709], [7.293, 6.954, 5.398], [0.194, 5.745, 10.804], [9.938, 10.533, 5.433], [6.075, 2.913, 3.321], [10.713, 3.423, 3.683], [6.665, 9.42, 4.226], [0.148, 0.474, 9.907], [2.29, 6.748, 9.437], [9.008, 5.353, 0.631], [9.263, 5.422, 4.446], [7.008, 6.872, 0.529], [4.029, 5.72, 2.297], [4.649, 6.633, 10.63], [4.24, 2.361, 0.599], [7.371, 5.206, 9.756], [10.771, 3.49, 1.047], [9.733, 8.904, 9.74], [7.906, 2.109, 8.142], [8.288, 4.499, 7.221], [1.133, 4.553, 8.383], [7.0, 11.001, 9.24], [0.007, 2.15, 7.571], [0.227, 7.989, 0.386], [0.729, 10.467, 7.412]], "Si": [[7.773, 3.046, 6.776], [6.839, 2.894, 1.951], [10.274, 4.556, 11.144], [10.143, 8.903, 0.06], [0.664, 3.516, 7.184], [9.84, 4.043, 5.062], [10.044, 2.715, 2.258], [1.215, 9.015, 7.0], [8.898, 10.3, 6.655], [10.184, 10.874, 2.214], [10.707, 9.347, 4.622], [5.618, 10.427, 9.9], [4.333, 8.978, 7.561], [8.436, 6.801, 4.314], [6.124, 10.448, 5.449], [3.858, 6.482, 9.193], [7.448, 5.264, 0.114], [5.464, 7.682, 0.295], [8.24, 0.783, 8.981]]}}, "structure_relaxed_by_dft": {"cubic_cell_side_angstrom": 11.162, "positions_angstrom": {"Al": [[8.103, 9.053, 3.091], [5.877, 7.859, 4.982], [2.556, 4.944, 1.713], [9.808, 7.965, 8.344], [0.7, 6.248, 8.928], [11.155, 0.547, 8.184], [2.912, 3.805, 8.491], [5.451, 2.248, 4.726], [8.78, 4.937, 8.673]], "B": [[2.611, 2.735, 5.498], [10.235, 0.25, 10.667], [5.192, 1.434, 0.394], [1.056, 3.294, 3.764], [3.298, 2.973, 10.927], [4.523, 6.818, 2.707], [7.81, 7.346, 1.554], [0.554, 6.688, 0.691]], "N": [[10.246, 10.462, 0.631], [7.686, 7.069, 2.869], [5.296, 9.186, 6.116]], "O": [[0.43, 7.95, 8.026], [6.644, 4.211, 0.947], [6.427, 1.607, 0.986], [8.892, 2.743, 5.473], [4.955, 0.34, 10.78], [10.659, 1.28, 2.341], [1.413, 6.28, 1.575], [2.307, 3.156, 6.844], [4.555, 10.085, 8.611], [8.464, 2.833, 2.216], [0.664, 8.605, 5.496], [0.015, 9.93, 3.203], [9.78, 3.895, 9.702], [1.388, 2.535, 4.84], [2.786, 8.816, 7.045], [8.534, 8.51, 1.216], [11.025, 4.36, 6.087], [3.79, 2.652, 5.01], [9.356, 0.039, 7.924], [9.981, 6.233, 8.519], [2.625, 4.052, 0.223], [1.793, 3.906, 2.914], [8.908, 8.74, 7.118], [4.728, 7.079, 4.009], [6.317, 2.817, 6.113], [3.136, 2.555, 9.625], [5.472, 0.512, 4.684], [4.098, 5.001, 8.449], [4.915, 7.848, 1.76], [5.826, 9.027, 10.69], [9.038, 0.926, 10.333], [4.684, 7.509, 8.133], [9.444, 8.187, 4.236], [7.457, 10.867, 6.188], [8.728, 10.64, 2.874], [7.3, 6.952, 5.472], [0.198, 5.79, 10.733], [9.946, 10.466, 5.447], [6.064, 2.973, 3.277], [10.685, 3.434, 3.671], [6.707, 9.326, 4.116], [0.142, 0.391, 9.888], [2.328, 6.751, 9.318], [8.98, 5.402, 0.564], [9.248, 5.392, 4.473], [6.95, 6.843, 0.501], [4.008, 5.682, 2.228], [4.642, 6.592, 10.537], [4.222, 2.364, 0.611], [7.35, 5.225, 9.636], [10.752, 3.558, 1.032], [9.463, 8.69, 9.867], [7.879, 2.102, 8.103], [8.293, 4.456, 7.112], [1.162, 4.552, 8.366], [6.983, 10.94, 9.181], [11.141, 2.157, 7.6], [11.021, 7.856, 0.725], [0.822, 10.497, 7.346]], "Si": [[7.755, 2.991, 6.708], [6.836, 2.894, 1.913], [10.242, 4.58, 11.052], [9.869, 8.869, 0.225], [0.665, 3.503, 7.194], [9.807, 4.009, 5.071], [10.043, 2.749, 2.232], [1.218, 8.997, 7.004], [8.862, 10.252, 6.623], [10.197, 10.887, 2.274], [10.678, 9.282, 4.605], [5.581, 10.392, 9.814], [4.347, 8.942, 7.456], [8.399, 6.757, 4.348], [6.147, 10.396, 5.301], [3.892, 6.459, 9.08], [7.423, 5.261, 0.047], [5.412, 7.658, 0.259], [8.215, 0.782, 8.949]]}}, "run_times": ["melt and quench on the learned potential PET-MAD-S 1.6 (with VASP's single points, to correct its pressure), 6 runs (98 to 103 atoms): 8,954 to 9,392 s each on 4 vCPUs (AMD EPYC).", "r²SCAN+rVV10 relaxation in VASP, 6 runs (98 to 103 atoms): 364 to 804 s each on 16 vCPUs (AMD EPYC).", "r²SCAN response to a field in VASP, 4 runs (98 to 103 atoms): 1,170 to 1,568 s each on 16 vCPUs (AMD EPYC).", "r²SCAN response to a field in VASP (again, by damped steps, as the Born charges had missed their sum rule), 2 runs (98 to 103 atoms): 1,223 to 2,519 s each on 16 vCPUs (AMD EPYC).", "r²SCAN+rVV10 force constants in VASP, 4 runs (98 to 103 atoms): 471 to 1,087 s each on 16 vCPUs (AMD EPYC).", "r²SCAN+rVV10 elastic constants in VASP, 6 runs (98 to 103 atoms): 653 to 1,033 s each on 16 vCPUs (AMD EPYC, Intel Xeon).", "HSE06 levels in VASP, 4 runs (98 to 103 atoms): 105 to 154 s each on 16 vCPUs (AMD EPYC).", "r²SCAN optical spectrum in VASP, 4 runs (98 to 103 atoms): 371 to 599 s each on 16 vCPUs (AMD EPYC)."]}